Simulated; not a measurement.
{"film": "amorphous InGaZnO₄", "defect": "an oxygen vacancy", "method": "Plane-wave PAW DFT in VASP 6.6.1, with the potentials In_d, Ga_d_GW, Zn, O and H, at 450 eV, in a periodic amorphous cell of about 72 metal atoms, made self-consistent at the one k-point (¼, ¼, ¼). Each run begins with a rough one in PBEsol, which in a charged cell gives a BRMIX warning, as it starts from neutral atoms. Every run is a single point at a structure that r²SCAN relaxed in our DFT code, in a cell that a learned potential had quenched. A defect's structure is a minimum from a search about one site. It needn't be the lowest there, nor its charge the stable one. The cell has one defect for about 100 O, and a uniform background cancels any charge. Its O are matched to the perfect film's by the least movement, which also names any vacant site, and a distance from the defect is from the nearest of that site and its H. r²SCAN and LAK are meta-GGAs, and HSE06 is a screened hybrid. A shift is a core electron's binding energy, as XPS sees it, less its element's mean in the perfect cell. An initial-state shift has no hole, and is that of the depth of r²SCAN's 1s level, for the metals too. A shift with the hole comes from the cost in total energy of taking an electron from one atom's O 1s, In 3d, Ga 2p or Zn 2p shell and out of the cell, while the valence electrons relax, without spin, and the atoms and the other core electrons are held. That cost less the 1s level's depth is set against its mean over eight O, or two atoms of that metal, drawn at random from the perfect cell, and the difference is added to the initial-state shift. A defect's cell is aligned with the perfect one on the levels of the half of the atoms that lie furthest from the defect. The atoms described are any hydroxyl's O, the nearest metal to any H on metal and, where electrons are trapped, the nearby metal or pair of metals whose spheres gain most s electrons in r²SCAN. Beside an H, those must also match the metals that hold the electrons in our DFT code. If that leaves no O or no metal, the most changed one is added, which is that within 4 Å whose 1s level the defect moves most, up or down. In, Ga and Zn count as bonded to O within 2.65, 2.35 and 2.5 Å, and to H within 2.45, 2.2 and 2.25, and H to O within 1.3.", "film's_making": "The film is modelled by 8 cubic, periodic and stoichiometric cells of 168 atoms, with no surface and no hydrogen of their own. A learned potential cooled each from a melt, at 10 K/ps from 1,900 to 700 K, at no pressure. r²SCAN relaxed the cells to zero pressure, though a cube keeps a shear stress of about 1 GPa, and aged them: it put a vacancy (neutral, and +2) or a proton at each O, or a hydride beside each metal atom, relaxed, undid that and relaxed again, and kept any form that was over 0.04 eV lower with no O–O or metal–metal bond. A wider search can still find lower ones. A sputtered or ALD film isn't made so, and its structure may differ.", "known_errors": "An initial-state shift can have the wrong sign beside a defect: in our first 450 or so defects, r²SCAN's hole added 0.4 to 1.0 eV at a hydroxyl, and took 0.3 to 1.0 eV from a metal with trapped electrons, 0.2 ± 0.1 from a hydride's metal and 0.1 ± 0.2 from an O beside a vacancy. Beside a charged defect that was alone, with no free carriers, the shifts would be roughly 0.2 eV higher for each positive charge and lower for each negative one, which can be 100% of them, and that isn't added. The few drawn atoms leave the zero of the shifts with a hole unsure by about 0.04 eV, or 8% of a shift of 0.5 eV. In five defects' cells, a cutoff of 600 eV or four k-points moved r²SCAN's shifts by at most 0.01 eV, or 2% of their mean size. Between gases, such shifts were within about 5% of those of PySCF with all electrons, though each metal had only two or three gases. No larger cell was tried, and no second code has repeated a film.", "lab_check": "Against hydroxyls' measured O 1s shifts in eight crystalline hydroxides and oxyhydroxides, r²SCAN's were 14% (0.16 eV) off on average, mostly too small, which passes our bar of 25%. LAK's and HSE06's were 12% off. In amorphous InGaZnO₄, ZnGa₂O₄ and ZnAl₂O₄, seven separations of O 1s from a metal's line, less the same in that metal's own oxide, were 92% (0.23 eV) off in r²SCAN, which misses that bar, though the sources themselves scatter by 0.1 to 0.3 eV. The shifts of metal–metal bonds in GaSe and InSe had the right sign and were 33% too small, but are too few for a test. No shift at a vacancy or a hydride was checked.", "series": "XPS shifts: oxygen vacancies in amorphous InGaZnO₄", "cell": {"name": "cell 8, site 111", "atoms_with_no_defect": "In24 Ga24 Zn24 O96", "side_Å": 12.92, "film's_density_g/cm³": 5.84}, "charge": "0", "metals_about_the_vacant_site_in_the_perfect_film": "In2Zn2", "atoms_within_4_Å_of_the_defect_or_described_below,_by_their_numbers_in_this_cell,_xyz_in_Å": "the vacant site: 0.00 0.00 0.00; In 5: 0.33 1.68 0.32; Zn 51: 1.79 -0.41 -0.15; In 19: -1.96 -0.45 1.30; O 157: -0.81 -2.13 0.85; O 79: -1.55 1.60 1.48; O 110: -1.38 2.04 -1.22; Ga 32: 0.45 -2.03 2.19; O 135: 2.12 -1.47 1.62; O 78: -0.38 -0.60 3.03; O 130: 2.19 -1.58 -1.68; O 115: -0.18 -0.30 -3.30; Zn 55: 1.02 0.69 3.23; O 151: 1.52 2.20 2.21; O 158: 3.35 0.71 -0.61; In 12: 0.03 2.15 -2.77; O 91: 1.29 3.19 -0.87; Zn 64: -1.40 -3.24 -0.59; Zn 48: 1.76 -0.34 -3.12; O 82: -3.63 -0.96 0.21; In 17: -2.62 2.99 0.37", "about_this_form": ["In r²SCAN this form's highest filled level lies 0.3 to 0.7 eV under the conduction edge. ", "The film doesn't go back once this defect is undone, so its changes include a lasting rearrangement."], "atoms": [{"line": "O 1s of atom 115", "is": "the most changed O within 4 Å", "neighbours_(and_how_many_O_each_metal_has)": "Zn at 1.94 Å (4 O), Zn at 1.95 Å (4 O), Zn at 2.06 Å (5 O), In at 2.51 Å (6 O)", "from_the_defect_Å": 3.32, "in_the_perfect_film": "Zn at 1.90 Å (3 O), Zn at 2.00 Å (4 O), Zn at 2.01 Å (4 O), In at 2.18 Å (6 O)", "moved_from_there_Å": 0.47, "initial-state_shift_in_r²SCAN_eV": -0.4, "of_which_the_change_from_the_perfect_film_eV": -0.68, "shift_with_the_hole_eV": {"r²SCAN": -0.7, "LAK": -0.72, "HSE06": -0.78}}, {"line": "In 3d of atom 5", "is": "a metal with a share of the trapped electrons", "neighbours": "O at 2.15, 2.21, 2.30 and 2.33 Å; nearest metal Zn at 2.58 Å", "from_the_defect_Å": 1.74, "in_the_perfect_film": "O at 2.11, 2.15, 2.17, 2.22, 2.27 and 2.29 Å; nearest metal In at 3.06 Å", "moved_from_there_Å": 0.52, "s_electrons_gained_in_r²SCAN": 0.16, "initial-state_shift_in_r²SCAN_eV": -0.12, "of_which_the_change_from_the_perfect_film_eV": 0.0, "shift_with_the_hole_eV": {"r²SCAN": -0.7, "LAK": -0.74, "HSE06": -0.8}}, {"line": "Zn 2p of atom 51", "is": "a metal with a share of the trapped electrons", "neighbours": "O at 1.97, 1.98 and 2.09 Å; nearest metal In at 2.58 Å", "from_the_defect_Å": 1.84, "in_the_perfect_film": "O at 1.90, 1.96, 1.99 and 2.01 Å; nearest metal Zn at 3.03 Å", "moved_from_there_Å": 0.18, "s_electrons_gained_in_r²SCAN": 0.06, "initial-state_shift_in_r²SCAN_eV": 0.31, "of_which_the_change_from_the_perfect_film_eV": 0.42, "shift_with_the_hole_eV": {"r²SCAN": -0.39, "LAK": -0.46, "HSE06": -0.46}}], "other_atoms_within_4_Å": {"columns": "the atom (and its neighbours), its distance from the defect in Å, its initial-state shift in r²SCAN, and the change in that from the perfect film, in eV", "rows": ["In 19 (5 O, was 6 O) 2.40 -0.15 0.12", "O 157 (InGaZn) 2.43 -0.06 0.16", "O 79 (In3) 2.67 -0.19 0.04", "O 110 (In3Zn) 2.75 -0.30 -0.13", "Ga 32 (4 O) 3.01 0.14 -0.05", "O 135 (Ga2Zn) 3.05 0.46 -0.23", "O 78 (In2GaZn) 3.11 0.13 -0.11", "O 130 (Zn4) 3.18 -0.14 -0.28", "Zn 55 (4 O) 3.45 0.23 -0.12", "O 151 (In3Zn) 3.47 0.00 -0.30", "O 158 (InZn2) 3.48 -0.80 -0.10", "In 12 (6 O) 3.50 0.21 0.07", "O 91 (In4) 3.55 -0.71 -0.35", "Zn 64 (4 O) 3.57 -0.34 -0.27", "Zn 48 (4 O) 3.60 -0.41 -0.28", "O 82 (In2Ga) 3.76 -0.47 0.08", "In 17 (5 O) 3.99 0.06 -0.01"]}, "initial-state_shifts_in_r²SCAN_of_the_cell's_95_O": {"mean_change_from_the_perfect_film_of_the_11_within_4_Å_eV": -0.17, "greatest_eV": {"here": 0.96, "at_the_same_sites_in_the_perfect_film": 0.99}, "number_over_+0.8_eV": {"here": 1, "at_the_same_sites_in_the_perfect_film": 1}}, "mean_seconds_for_one_hole_on_16_vCPUs,_with_the_last_two_starting_from_r²SCAN's_orbitals": {"the start in PBEsol": 217, "r²SCAN": 371, "LAK": 413, "HSE06": 2393}, "run_times": ["r²SCAN ground state, with core levels and field gradients, in VASP, 2 runs (167 to 168 atoms): 492 to 607 s each on 16 vCPUs (AMD EPYC).", "single points with a core hole in r²SCAN, then LAK, then HSE06, in VASP, 3 runs (167 atoms): 2,414 to 4,143 s each on 16 vCPUs (AMD EPYC, Intel Xeon).", "LAK ground state, with core levels and field gradients, in VASP (167 atoms): 1,066 s on 16 vCPUs (Intel Xeon).", "HSE06 ground state, with core levels and field gradients, in VASP (167 atoms): 2,777 s on 16 vCPUs (AMD EPYC)."]}